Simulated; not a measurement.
{"formula": "Ca2LaGa4", "space_group": "Immm", "property": "orbital make-up of the electronic states", "method": {"name": "r²SCAN, with Löwdin's projections of the states", "program": "our DFT code", "known_error": "In our tests on 61 crystals, our DFT code and VASP agreed within 0.05 eV on a centre and 1 point on a share nine times in ten, but another choice of orbitals often changes a share by 10 to 60% of itself, and typically moves a centre by 0.1 eV, or by 0.3 for an early metal's d and 0.7 for a metal's p."}, "notes": ["Our DFT code projects the states on free atoms' orbitals, made orthogonal by Löwdin's method, and our own script averages over energy, so counts and shares are approximate.", "A shell's centre is the mean energy of the middle 80% of its filled states, over all its element's atoms, and its marks are the means around their 10% and 90% points. Its count includes its share of the bonds, so a formally empty shell has one too.", "Energies are from the Fermi level, and states are counted down to −12 eV, or −17 for La 5d, Ga 4s and Ga 4p. A shell may have gaps between its marks, so its centre is a mean and needn't be a level. Weight in a distant band can pull a mark far out, and the centre too.", "Densities of states are of both spins, and are converged to about 5%, except beside narrow peaks and in dips. Those at the Fermi level are averaged over about 0.1 eV, so beside a steep edge they take in its tail.", "The rest of the states lies in shells that aren't named, such as most elements' outer s, or in no orbital, as between the atoms. Most metals' empty p shells aren't projected on, so their neighbours' counts and shares take in part of that weight.", "The empty d shell of Ca is projected on for the shares, and not for the counts.", "The d shells of Ca and La are wide enough to take in part of the neighbours' states, so their weight in the filled states and at the Fermi level can be too high.", "The f shell of La is empty in the free atom, so its count is mixed in from other states, and its weight in the filled states and at the Fermi level depends much on the projection."], "values": {"filled_shells": {"La 5d": {"electrons_per_atom": 2.0, "centre_eV": -1.78, "lower_mark_eV": -6.6, "upper_mark_eV": -0.2}, "La 4f": {"electrons_per_atom": 0.1, "centre_eV": -1.31, "lower_mark_eV": -4.6, "upper_mark_eV": -0.2}, "Ga 4s": {"electrons_per_atom": 1.2, "centre_eV": -6.17, "lower_mark_eV": -8.2, "upper_mark_eV": -2.6}, "Ga 4p": {"electrons_per_atom": 2.6, "centre_eV": -1.85, "lower_mark_eV": -6.0, "upper_mark_eV": -0.3}}, "states_at_the_fermi_level_per_eV_per_atom": 0.5, "mean_states_per_eV_per_atom_in_ranges_from_the_fermi_level": {"−1.5 to 0 eV": 0.71, "−0.3 to 0 eV": 0.61, "0 to 0.3 eV": 0.45, "0 to 1.5 eV": 0.45}, "shares_at_the_fermi_level_percent": {"Ga 4p": 49, "La 5d": 23, "Ca 3d": 22, "La 4f": 2, "Ga 4s": 1, "the rest": 4}, "states_at_the_fermi_level_per_eV_per_atom_of_its_element": {"Ca 3d": 0.38, "La 5d": 0.81, "La 4f": 0.055, "Ga 4s": 0.012, "Ga 4p": 0.43}}, "structure": {"cell": {"a": 4.275, "b": 4.457, "c": 18.625}, "sites": [["Ca", "4i", 0, 0, 0.1857], ["La", "2b", 0, 0.5, 0.5], ["Ga", "4i", 0, 0, 0.3611], ["Ga", "4j", 0.5, 0, 0.4331]], "relaxed_in": "r²SCAN", "starting_structure": "a calculated one from the Alexandria database"}, "ground_state": {"method": "r²SCAN", "program": "our DFT code", "energy_above_hull_meV_per_atom": 0, "magnetic_order": "none"}, "notes_on_the_results": {"notes": ["Within 1.5 eV of the Fermi level the density of states, per eV and atom and averaged over about 0.1 eV, is highest (0.99) at −0.55 eV. It stays above half of that from −1.18 to +0.03 eV. Within 1.5 eV of the Fermi level it is lowest (0.30) at +0.50 eV."]}, "run_times": {"this_property": ["Our DFT code, r²SCAN single point with density of states, 2 runs (7 atoms, 9×9×9 k-mesh, 16×16×16 k-mesh for the density of states): 36 to 41 s each on 16 vCPUs (AMD EPYC).", "Of these, the runs added for the analysis of the shells (methods run: r²SCAN) used 9.6 vCPU-minutes.", "Of these, the runs added for the analysis of the Fermi level (methods run: r²SCAN) used 11 vCPU-minutes.", "A calculation may also rest on runs that weren't added for it."]}}